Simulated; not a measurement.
{"formula": "Ba3MgPu2O9", "space_group": "P-3m1", "property": "electric field gradients and quadrupole couplings", "method": {"name": "r²SCAN+U (U = 1 eV on Pu)", "program": "dft", "known_error": "In our tests on 74 crystals, none a known magnet or with a U, 83 quadrupole couplings lay typically 10% from the measured ones, but small ones can be far off, and in four salts with nearly degenerate d orbitals Fe's Mössbauer splittings were mostly 1.6 to 3 times too large."}, "notes": ["The gradients are for atoms at rest. Vzz is the tensor's principal value of largest size. A coupling is the size of eQVzz/h, for the isotope's tabulated quadrupole moment Q (Stone, IAEA, INDC(NDS)-0833, 2021). A site's number counts its element's sites in the structure's order.", "Spin–orbit coupling is left out, which can move the gradients at and beside Pu. In our tests it moved some heavy elements' by next to nothing, and Bi's in Bi₂Se₃ by over half.", "The gradients are those of the magnetic state, whose order, uneven filling of the orbitals or slight distortion can give a site a gradient or an asymmetry that the structure's symmetry forbids. Where it makes a site's atoms differ, the largest is given. An NQR line leaves out the hyperfine field of that order, which would split it.", "The remaining notes are on the crystal's structure and ground state.", "r²SCAN+U can choose the wrong magnetic order, or give one to a crystal that really has none."], "caution": "The crystal's structure or ground state is in some doubt; see the notes after the results.", "values": {"sites": {"Ba1": {"Vzz_1e21_V_per_m2": -3.18, "asymmetry": 0.0, "isotope": "137Ba", "quadrupole_coupling_size_MHz": 18.2, "highest_NQR_line_MHz": 9.08}, "Ba2": {"Vzz_1e21_V_per_m2": 2.7, "asymmetry": 0.0, "isotope": "137Ba", "quadrupole_coupling_size_MHz": 15.4, "highest_NQR_line_MHz": 7.7}, "Mg": {"Vzz_1e21_V_per_m2": 0.028, "asymmetry": 0.0, "Vzz_axis": "along c", "isotope": "25Mg", "quadrupole_coupling_size_MHz": 0.135, "highest_NQR_line_MHz": 0.041}, "Pu": {"Vzz_1e21_V_per_m2": null}, "O1": {"Vzz_1e21_V_per_m2": 3.47, "asymmetry": 0.09, "isotope": "17O", "quadrupole_coupling_size_MHz": 2.15, "highest_NQR_line_MHz": 0.643}, "O2": {"Vzz_1e21_V_per_m2": 1.89, "asymmetry": 0.25, "isotope": "17O", "quadrupole_coupling_size_MHz": 1.17, "highest_NQR_line_MHz": 0.347}}}, "structure": {"cell": {"a": 5.997, "c": 7.404}, "sites": [["Ba", "1a", 0, 0, 0], ["Ba", "2d", "1/3", "2/3", 0.3478], ["Mg", "1b", 0, 0, 0.5], ["Pu", "2d", "1/3", "2/3", 0.824], ["O", "3e", 0.5, 0, 0], ["O", "6i", 0.1672, 0.8328, 0.6658]], "relaxed_in": "r²SCAN+U (U = 1 eV on Pu)", "starting_structure": "a calculated one from the Alexandria database"}, "ground_state": {"method": "r²SCAN+U", "program": "dft", "energy_above_hull_meV_per_atom": 0, "magnetic_order": "antiferromagnetic"}, "notes_on_the_results": {"notes": ["In 10²¹ V/m², Vzz comes out as −5.09 (asymmetry 0.00) at Pu. That isn't given as a value, since the f shell may be partly filled, and this calculation can't be relied on for which of its orbitals are filled.", "The remaining notes are on the crystal's structure and ground state.", "The ground state's moments on plutonium are the spins alone, without the orbital moments that spin–orbit coupling brings. The real moments on plutonium, and their order, may be quite different, or they may vanish.", "An order of the f orbitals shifts atoms by up to 0.09 Å, which is averaged out in the structure that is given.", "The electrons with a U may settle in several states, and this is the lowest that a search found in this cell."]}, "run_times": {"this_property": ["r²SCAN+U single point with electric field gradients (30 atoms, 144 k-points, spin-polarised): 81 s on 16 vCPUs (Intel Xeon)."]}}